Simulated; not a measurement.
{"formula": "Mg3NbRh4", "space_group": "Pmmm", "property": "relaxed structure and formation energy", "method": {"name": "r²SCAN", "program": "dft", "known_error": "On alloys and other crystals with few anions or none in our tests, it missed measured formation enthalpies by 0.05 eV per atom and volumes by 1.5% on average. Its competing phases and elements may have used any of our builds. Put on one zero, their energies agreed within 0.13 meV per atom in nine of ten, but about one magnetic run in fifty ended in another state."}, "notes": ["A learned potential took the relaxation's first steps, and DFT finished it. No distortion of lower symmetry was looked for, except any that an order of spins or orbitals brings, so the crystal may be unstable against one.", "The hull is built from a list of measured and predicted phases of these elements, in the same method. Most of those were relaxed by a learned potential and then loosely by DFT, which in a few left the potential's cell as it was.", "In our tests the cohesive energies of 22 transition metals missed by 0.4 eV per atom on average, and a compound carries its elements' errors in proportion.", "The states at the Fermi level are averaged over about 0.1 eV.", "A label such as Mg1 counts that element's sites, in the structure's order.", "The formation energy is relative to hcp Mg, bcc Nb and fcc Rh."], "values": {"formation_energy_eV_per_atom": -0.584, "energy_above_hull_meV_per_atom": 34, "cohesive_energy_eV_per_atom": 4.75, "band_gap_eV": 0.0, "states_at_fermi_level_per_eV_per_atom": 0.38, "unenhanced_sommerfeld_coefficient_mJ_per_K2_per_mol_of_atoms": 0.89, "density_g_per_cm3": 7.91, "volume_Å3_per_atom": 15.15, "magnetic_order": "none", "dimensions_of_bonding": 3, "is_polar": false, "nearest_neighbours_Å": {"Nb–Rh": 2.58, "Mg–Rh": 2.63}, "neighbours": {"Mg1": "8 Rh (4 at 2.72 and 4 at 2.79 Å) and 6 Mg (4 at 3.04 and 2 at 3.19 Å)", "Mg2": "8 Rh (2 at 2.63, 4 at 2.72 and 2 at 2.74 Å), 2 Mg at 3.04 Å and 2 Nb at 3.13 Å", "Nb": "8 Rh (4 at 2.58 and 4 at 2.72 Å), 4 Mg at 3.13 Å and 2 Nb at 3.19 Å", "Rh1": "8 Mg (4 at 2.63 and 4 at 2.72 Å) and 6 Rh (4 at 3.17 and 2 at 3.19 Å)", "Rh2": "4 Nb at 2.72 Å, 4 Mg at 2.74 Å and 6 Rh (4 at 3.00 and 2 at 3.19 Å)", "Rh3": "2 Nb at 2.58 Å, 6 Mg (4 at 2.72 and 2 at 2.79 Å) and 6 Rh (2 at 3.00, 2 at 3.17 and 2 at 3.19 Å)"}, "lowest_mixture_of_other_formulas": [{"formula": "Mg5NbRh6", "space_group": "Cmmm", "share_of_atoms": 0.5, "formation_energy_eV_per_atom": -0.588, "structure_is_from": "Alexandria"}, {"formula": "Mg2NbRh3", "space_group": "P-3m1", "share_of_atoms": 0.5, "formation_energy_eV_per_atom": -0.604, "structure_is_by_analogy": true}], "energy_above_that_mixture_meV_per_atom": 12}, "structure": {"cell": {"a": 3.186, "b": 4.399, "c": 8.65}, "sites": [["Mg", "1a", 0, 0, 0], ["Mg", "2r", 0, 0.5, 0.2426], ["Nb", "1c", 0, 0, 0.5], ["Rh", "1f", 0.5, 0.5, 0], ["Rh", "1h", 0.5, 0.5, 0.5], ["Rh", "2s", 0.5, 0, 0.2647]], "relaxed_in": "r²SCAN", "before_relaxation": {"source": "a calculated one from the Alexandria database", "space_group": "Pmmm", "cell": {"a": 3.223, "b": 4.433, "c": 8.711}, "sites": [["Mg", "1a", 0, 0, 0], ["Mg", "2r", 0, 0.5, 0.2431], ["Nb", "1c", 0, 0, 0.5], ["Rh", "1f", 0.5, 0.5, 0], ["Rh", "1h", 0.5, 0.5, 0.5], ["Rh", "2s", 0.5, 0, 0.2635]]}}, "notes_on_the_results": {"notes": ["The crystal lies 34 meV per atom above another structure of this formula, one built by analogy with a form of Mg₃Rh₄As, in space group I4/mmm. That structure has a formation energy of −0.617 eV per atom and 15.0 Å³ per atom, and is listed with 8 atoms in its primitive cell. On its own mesh of k-points, that structure's gap is zero in r²SCAN.", "The relaxed crystal is itself among the listed phases, one from Alexandria.", "No lower state came from starting with parallel spins."]}, "run_times": {"relaxation_and_ground_state": ["The learned potential PET-MAD, first guess at the structure, which DFT may not use (8 atoms): 12 s on 4 vCPUs (Intel Xeon).", "r²SCAN single point, 5 runs (8 atoms): from 5 s (252 k-points, light settings) to 15 s (252 k-points, spin-polarised, light settings) on 4 vCPUs, summing to 53 s.", "r²SCAN relaxation (8 atoms, 288 k-points, 6 steps): 22 s on 4 vCPUs (Intel Xeon 6975P-C).", "r²SCAN relaxation (8 atoms, 704 k-points, 4 steps): 13 s on 16 vCPUs (Intel Xeon).", "r²SCAN single point with band energies (8 atoms, 378 k-points, bands at 318 k-points): 17 s on 4 vCPUs (AMD EPYC 9R45).", "Together these used 10 vCPU-minutes."]}}